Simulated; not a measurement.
{"title": "The residual resistivity of amorphous Ta60N15O25", "composition, at.%": {"Ta": 60.0, "N": 15.0, "O": 25.0}, "series": ["The residual resistivity of amorphous Ta–N–O with Ta:N about 4:1", "The residual resistivity of amorphous Ta–N–O with about 25 at.% O"], "method": "The Kubo–Greenwood formula, summed by our own script on the levels and velocities of plane-wave PAW DFT in VASP 6.6.1, in r²SCAN, PBEsol and LDA, all on structures that PBEsol relaxed at 520 eV on 2×2×2 k-points. Each method has one self-consistent run on each cell, on 8 other inequivalent k-points, at 400 eV, with a Gaussian smearing of 0.1 eV and the PBE PAW datasets N, O and Ta. The runs have no spin, and no moments were tried. A periodic cell conducts perfectly by itself, so each one's conductivity, as a mean over directions, was summed with an added scattering rate η of 0.1 to 0.5 eV (a Lorentzian's half width), and fitted to 1/(ρ + aη) + cη. The result is the cells' mean ρ, and the extrapolation is our own. The atoms are at rest, so it leaves out phonons, as well as grain boundaries, surfaces, spin–orbit coupling and localisation beyond the cell.", "structures found by": "Three glasses of 140 atoms in a cube were quenched on the learned potential PET-MAD-XS, which has no spin, with every mass set to 40 u. Each random packing was held at 4200 K for 4 ps, cooled to 1260 K at a fixed volume, in 20 ps, and then further at zero pressure. The learned potential PET-MAD relaxed its atoms, and PBEsol then relaxed those and its volume. That is a far faster quench than any real one, and a deposited film may be less dense, differently ordered, partly crystalline or of several phases.", "our tests": "We haven't tested the size of the glass's cell, or the speed of its quench.", "lab check": "This method missed its lab check on glasses. r²SCAN (or PBEsol, for one with moments) was off by a factor of 1.5 on average, where our limit for passing is 1.35, against the measured resistivities of 14 amorphous alloys of transition metals with Si, Al or N. It was too low for 12 of them, and sevenfold too low for the richest in Si. It also put two of Ti with Si in the wrong order, among three pairs that differ only in composition. All were of two elements, only one had N, and none had Cu, Ru, Rh, Ir, B, C, O or two transition metals.", "doubts": ["Some of these results are doubtful; see the notes after them."], "results": {"r²SCAN": {"the residual resistivity, in µΩ·cm": 317, "the same from each cell alone, µΩ·cm": [315, 334, 303], "the same from η of 0.2 to 0.6 eV, µΩ·cm": 308, "states at the Fermi level, per eV and atom": 0.4}, "PBEsol": {"the residual resistivity, in µΩ·cm": 285, "the same from each cell alone, µΩ·cm": [279, 304, 271], "the same from η of 0.2 to 0.6 eV, µΩ·cm": 277, "states at the Fermi level, per eV and atom": 0.44}, "LDA": {"the residual resistivity, in µΩ·cm": 279, "the same from each cell alone, µΩ·cm": [274, 298, 265], "the same from η of 0.2 to 0.6 eV, µΩ·cm": 271, "states at the Fermi level, per eV and atom": 0.45}}, "the methods' range, as % of their mean": 13, "each element's rough share of the states at the Fermi level within the atoms' spheres, in r²SCAN, %": {"Ta": 94, "N": 2, "O": 4}, "the relaxed cells, in PBEsol": {"density, g/cm³": 13.5, "shortest and typical distance from an atom of the first element to the nearest of the second, Å": {"N–N": [2.64, 2.94], "N–O": [2.5, 2.74], "N–Ta": [1.92, 2.05], "O–O": [2.37, 2.6], "O–Ta": [1.86, 2.02], "Ta–Ta": [2.51, 2.77]}}, "the first cell": {"vectors, Å": [[12.45, 0.0, 0.0], [0.0, 12.45, 0.0], [0.0, 0.0, 12.45]], "atoms, Å": [["N", 1.87, 12.07, 9.07], ["N", 2.32, 6.28, 2.32], ["N", 6.11, 6.42, 9.58], ["N", 9.99, 3.71, 2.68], ["N", 0.93, 1.24, 0.28], ["N", 11.32, 7.11, 10.42], ["N", 0.33, 11.92, 2.28], ["N", 2.81, 5.83, 10.81], ["N", 5.06, 11.6, 4.92], ["N", 2.39, 5.77, 6.5], ["N", 11.31, 0.54, 8.62], ["N", 3.48, 2.06, 11.77], ["N", 3.53, 8.55, 11.62], ["N", 7.73, 11.58, 7.62], ["N", 3.59, 10.04, 2.96], ["N", 10.33, 10.65, 2.7], ["N", 7.31, 2.27, 3.01], ["N", 1.62, 2.5, 2.86], ["N", 10.42, 12.15, 12.07], ["N", 0.39, 7.99, 1.5], ["N", 8.8, 0.86, 9.9], ["O", 3.93, 2.49, 5.99], ["O", 6.03, 3.78, 11.26], ["O", 7.97, 2.61, 0.11], ["O", 5.63, 1.41, 0.56], ["O", 5.3, 0.64, 10.26], ["O", 5.15, 11.4, 0.87], ["O", 5.75, 4.07, 6.94], ["O", 8.55, 5.67, 10.7], ["O", 2.42, 8.79, 6.2], ["O", 0.08, 2.08, 10.25], ["O", 12.24, 0.65, 5.69], ["O", 3.65, 0.4, 3.02], ["O", 9.39, 1.09, 1.61], ["O", 9.88, 1.63, 5.44], ["O", 3.83, 7.75, 4.15], ["O", 6.41, 2.48, 8.98], ["O", 8.09, 8.2, 10.05], ["O", 8.18, 4.58, 8.11], ["O", 0.53, 2.52, 7.52], ["O", 5.64, 8.88, 0.51], ["O", 3.64, 5.04, 4.2], ["O", 11.7, 10.58, 5.47], ["O", 11.3, 3.6, 5.96], ["O", 10.48, 3.11, 8.39], ["O", 6.27, 4.5, 4.45], ["O", 6.44, 4.47, 1.48], ["O", 5.92, 9.53, 10.03], ["O", 7.53, 11.97, 12.42], ["O", 11.38, 1.4, 3.12], ["O", 8.58, 9.6, 12.33], ["O", 5.07, 6.55, 2.01], ["O", 4.7, 8.36, 6.68], ["O", 4.23, 2.88, 2.34], ["O", 10.43, 3.13, 11.15], ["O", 6.67, 6.56, 12.17], ["Ta", 0.61, 4.53, 6.57], ["Ta", 12.42, 11.37, 9.15], ["Ta", 8.85, 11.36, 10.99], ["Ta", 4.94, 6.64, 7.94], ["Ta", 9.81, 3.05, 0.73], ["Ta", 12.11, 9.91, 1.97], ["Ta", 5.68, 2.04, 7.12], ["Ta", 5.49, 7.92, 11.07], ["Ta", 11.31, 7.74, 12.41], ["Ta", 0.57, 5.76, 1.22], ["Ta", 6.96, 0.3, 9.14], ["Ta", 7.83, 4.32, 3.19], ["Ta", 8.97, 6.76, 4.24], ["Ta", 2.71, 1.63, 1.41], ["Ta", 9.28, 1.79, 3.61], ["Ta", 7.49, 9.7, 8.7], ["Ta", 2.17, 8.36, 2.68], ["Ta", 10.89, 4.8, 4.27], ["Ta", 0.35, 8.66, 9.79], ["Ta", 7.15, 6.71, 1.82], ["Ta", 5.8, 11.54, 6.79], ["Ta", 10.72, 1.09, 10.57], ["Ta", 1.48, 8.63, 12.31], ["Ta", 7.03, 10.27, 0.95], ["Ta", 8.29, 0.9, 6.43], ["Ta", 6.69, 8.12, 6.39], ["Ta", 8.61, 7.49, 11.94], ["Ta", 10.33, 9.34, 4.48], ["Ta", 2.1, 11.47, 3.2], ["Ta", 2.92, 7.72, 9.79], ["Ta", 11.12, 1.68, 6.98], ["Ta", 10.1, 8.96, 9.67], ["Ta", 11.58, 9.46, 7.27], ["Ta", 9.65, 11.79, 8.43], ["Ta", 9.36, 8.75, 1.87], ["Ta", 7.98, 6.54, 8.76], ["Ta", 1.49, 7.4, 7.32], ["Ta", 3.85, 0.09, 8.7], ["Ta", 4.79, 5.29, 10.62], ["Ta", 9.87, 5.7, 1.61], ["Ta", 11.72, 10.61, 11.62], ["Ta", 3.94, 9.71, 5.13], ["Ta", 2.67, 4.98, 8.7], ["Ta", 3.72, 9.92, 0.72], ["Ta", 2.12, 10.21, 7.79], ["Ta", 5.55, 6.37, 4.23], ["Ta", 5.42, 11.33, 2.94], ["Ta", 11.61, 11.99, 3.97], ["Ta", 7.3, 5.12, 6.17], ["Ta", 4.91, 3.38, 0.56], ["Ta", 0.02, 3.04, 12.15], ["Ta", 5.0, 8.49, 2.56], ["Ta", 1.87, 1.12, 10.69], ["Ta", 8.52, 11.41, 3.3], ["Ta", 4.47, 2.62, 9.93], ["Ta", 2.57, 4.01, 11.85], ["Ta", 0.75, 5.97, 10.83], ["Ta", 3.34, 6.57, 0.48], ["Ta", 2.67, 4.24, 2.46], ["Ta", 2.58, 10.59, 10.58], ["Ta", 2.55, 2.39, 7.59], ["Ta", 6.62, 0.84, 4.39], ["Ta", 9.32, 7.91, 6.82], ["Ta", 11.46, 0.6, 1.09], ["Ta", 7.32, 0.96, 1.44], ["Ta", 4.29, 0.09, 11.93], ["Ta", 11.43, 6.54, 8.44], ["Ta", 3.91, 4.54, 6.15], ["Ta", 1.44, 11.69, 0.45], ["Ta", 12.3, 3.29, 2.56], ["Ta", 3.77, 0.71, 5.06], ["Ta", 8.47, 2.52, 8.58], ["Ta", 4.69, 9.53, 8.37], ["Ta", 0.85, 9.31, 5.0], ["Ta", 10.5, 5.21, 11.21], ["Ta", 0.08, 3.85, 9.18], ["Ta", 7.28, 8.98, 3.79], ["Ta", 11.68, 7.01, 5.76], ["Ta", 10.03, 4.8, 7.11], ["Ta", 11.63, 7.34, 3.08], ["Ta", 8.27, 10.49, 5.9], ["Ta", 1.72, 6.14, 4.42], ["Ta", 7.69, 4.62, 12.32], ["Ta", 1.55, 12.09, 5.83]]}, "notes_on_the_results": {"doubts": ["Above about 300 µΩ·cm, localisation and the functionals' too small gaps matter, so the true value may be far higher."]}, "run_times": ["melting and quenching, on the learned potential PET-MAD-XS, 3 runs (140 atoms): 1,261 to 1,327 s each on 4 vCPUs (AMD EPYC).", "relaxations with the learned potential PET-MAD, and not DFT, 3 runs (140 atoms): 17 to 60 s each on 4 vCPUs (AMD EPYC, Intel Xeon).", "PBEsol relaxation, in VASP, 5 runs (140 atoms): 330 to 2,504 s each on 32 vCPUs (AMD EPYC, Intel Xeon).", "r²SCAN single point with optical matrix elements, in VASP, 3 runs (140 atoms): 627 to 1,124 s each on 32 vCPUs (AMD EPYC).", "PBEsol single point with optical matrix elements, in VASP, 3 runs (140 atoms): 654 to 958 s each on 32 vCPUs (AMD EPYC).", "LDA single point with optical matrix elements, in VASP, 3 runs (140 atoms): 470 to 840 s each on 32 vCPUs (AMD EPYC, Intel Xeon)."]}